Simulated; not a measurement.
{"material": "amorphous Sb₁₀Te₈₂Se₈", "family": "selector and phase-change alloys", "design": {"base": "Te", "second": "Sb", "second_percent": 10, "third": "Se", "third_percent": 8, "fourth": null, "fourth_percent": 0}, "nominal_atomic_percent": {"Sb": 10.0, "Se": 8.0, "Te": 82.0}, "method": "One cell of this glass. A learned potential (a NEP) made a melt of about 100 atoms at 1400 K. The DFT code then cooled it on r²SCAN+rVV10's own forces, from 1200 to 300 K at 14 K/ps under 0.3 GPa, at Γ, with large-core PAW datasets, a cutoff of 300 eV, a smearing of 0.15 eV, steps of 10 fs and a loose convergence of the electrons. It then relaxed the atoms and the volume at 0 K, with its usual datasets. One cell's values scatter about the glass's. The load was chosen to bring six trial glasses near their measured densities when a learned potential cooled them. So fast a quench leaves more disorder than a real glass has, and the composition may really crystallise or unmix. The DFT code calculated the cells in r²SCAN+rVV10 at Γ, without spin. A cell counts as relaxed if no force is over 0.15 eV/Å. A learned potential proposes how the ions follow a strain or a field, and directions in which it slides are pinned. That can leave one cell's modulus a fifth too high. The moduli are Voigt's averages, an upper bound. Neighbours are counted within 0.4 Å of the sum of their covalent radii but not across four-membered rings, and their means are over the atoms. The mean bond length averages each kind of bond's median. The formation energy is from the elements' crystals, in the same build and at the same cutoff but on their own k-meshes, with no correction. The electrons' responses are plain r²SCAN's. ε∞ and the Born charges are by perturbation theory, on a shifted 2×2×2 mesh. The spectrum is the DFT code's, of independent electrons on a 2×2×2 mesh, with the empty bands raised by HSE06's shift. Tauc's line is fitted where α is 100,000 to 400,000 per cm. The index is at 1550 nm, from that spectrum alone. The index leaves out the defects' absorption, below the Tauc gap or under 0.25 eV in r²SCAN. From that cut up to the foot of the range of Tauc's fit, or to 0.2 eV above the cut if that is higher, ε₂ is capped by a curve of Tauc's form, (1 − cut/E)², which is scaled to meet the spectrum there, so that ε₂ falls to zero with no step. That shape is a choice. The cut, and the share of ε₂ that the cap keeps, are the whole glass's. A nearly gapless cell's index can be a fifth from the others'. The gap between a cell's HSE06 levels is left out where its gap at Γ in r²SCAN+rVV10 is under 0.25 eV, as such a cell may have a lower state with spin.", "check_against_measurements": "None of these values has been checked against measurements.", "atoms_in_the_cell": {"Sb": 10, "Se": 8, "Te": 82}, "density_g_per_cm3": 5.517, "youngs_modulus_gpa": null, "mean_coordination": 2.24, "mean_bond_length_angstrom": 2.792, "formation_energy_ev_per_atom": 0.077, "refractive_index": 4.322, "tauc_gap_ev": 0.786, "bulk_modulus_gpa": null, "shear_modulus_gpa": null, "hse06_gap_between_levels_at_gamma_ev": null, "failures": ["It gave no response to a field. Its gap in r²SCAN is under 0.25 eV, at Γ or on a 2×2×2 mesh, which is too narrow for a response to a field."], "structure_relaxed_by_dft": {"cubic_cell_side_angstrom": 15.475, "positions_angstrom": {"Sb": [[5.578, 4.331, 5.244], [10.779, 1.269, 6.933], [4.014, 9.212, 12.59], [14.182, 12.848, 15.005], [14.168, 10.218, 12.116], [0.672, 1.131, 4.904], [7.42, 5.748, 8.468], [4.872, 7.921, 5.776], [15.262, 8.753, 5.243], [10.933, 8.969, 14.094]], "Se": [[12.442, 11.843, 13.374], [11.513, 8.643, 11.582], [1.29, 7.14, 3.793], [14.87, 0.575, 2.703], [14.922, 13.439, 10.38], [5.334, 7.454, 11.209], [4.498, 5.723, 7.207], [5.644, 6.557, 3.727]], "Te": [[11.751, 7.711, 6.938], [8.297, 4.715, 6.029], [5.18, 15.355, 13.525], [7.264, 9.716, 2.487], [13.838, 8.056, 14.026], [1.743, 9.65, 0.344], [6.505, 3.861, 14.811], [3.311, 0.14, 4.6], [7.391, 12.235, 3.516], [5.309, 12.604, 14.474], [2.086, 13.267, 5.512], [10.066, 8.836, 4.622], [10.079, 13.992, 7.149], [6.942, 1.59, 3.257], [1.323, 0.771, 9.723], [2.834, 5.519, 0.686], [0.134, 2.594, 1.108], [15.034, 11.284, 3.55], [11.58, 4.874, 12.928], [7.61, 0.643, 5.765], [0.783, 11.649, 13.483], [8.064, 9.694, 13.12], [4.698, 14.101, 1.346], [6.589, 3.145, 9.476], [9.549, 3.861, 11.369], [8.103, 0.125, 10.765], [5.419, 12.263, 5.491], [9.387, 9.593, 10.337], [11.22, 10.206, 8.134], [9.949, 6.324, 14.711], [14.211, 13.163, 7.925], [1.217, 3.862, 4.444], [5.415, 15.142, 10.72], [4.821, 3.351, 12.713], [6.183, 9.974, 9.026], [5.398, 1.768, 7.364], [10.475, 14.522, 14.316], [14.86, 3.761, 7.131], [2.87, 14.231, 8.425], [11.406, 11.449, 1.543], [14.46, 10.35, 8.159], [13.124, 14.172, 4.43], [13.616, 2.018, 14.789], [13.263, 6.403, 2.675], [0.246, 3.184, 11.766], [2.397, 2.749, 8.143], [12.221, 4.357, 6.219], [5.272, 9.751, 0.436], [3.155, 8.396, 2.486], [2.113, 4.789, 10.597], [11.463, 11.569, 4.277], [2.741, 2.863, 14.579], [3.358, 3.612, 2.586], [11.14, 0.588, 4.198], [14.496, 9.552, 1.009], [10.538, 2.679, 1.072], [7.436, 7.027, 12.903], [2.153, 12.01, 2.922], [8.484, 3.795, 2.553], [6.788, 12.455, 7.888], [1.627, 8.75, 11.125], [10.222, 5.549, 9.227], [13.54, 0.794, 7.599], [2.039, 14.297, 0.677], [13.83, 7.225, 9.083], [10.712, 7.374, 2.362], [2.036, 12.588, 10.536], [1.574, 9.951, 7.071], [13.342, 3.871, 10.394], [8.748, 12.849, 10.924], [0.372, 6.482, 7.389], [11.164, 13.273, 9.558], [7.39, 8.622, 6.817], [12.673, 3.819, 3.555], [2.276, 0.049, 13.514], [12.461, 1.223, 10.131], [14.547, 15.267, 13.394], [9.156, 12.604, 0.366], [5.619, 6.501, 15.184], [9.157, 1.45, 14.444], [1.522, 6.555, 12.794], [4.93, 11.603, 11.397]]}}, "notes_on_the_results": {"why_null": "Values of hse06_gap_between_levels_at_gamma_ev that aren't known to be sound are left out. Values of youngs_modulus_gpa, bulk_modulus_gpa and shear_modulus_gpa that aren't known to be sound are left out."}, "run_times": ["melt and quench on a learned NEP in LAMMPS, and an anneal on PET-MAD-S 1.6, of which only 4 hot melts are used here, 6 runs (100 atoms): 631 to 979 s each on 4 vCPUs (AMD EPYC, Intel Xeon).", "r²SCAN+rVV10 dynamics in the DFT code, for one of a quench's four stages, 16 runs (100 atoms): 185 to 320 s each on one H100.", "r²SCAN+rVV10 relaxation, 4 runs (100 atoms): 131 to 241 s each on 8 vCPUs (AMD EPYC).", "r²SCAN optical spectrum and HSE06 levels in the DFT code, 4 runs (100 atoms): 136 to 323 s each on 16 vCPUs (AMD EPYC, Intel Xeon).", "r²SCAN+rVV10 elastic constants in the DFT code, with the ions' moves proposed by the learned potential PET-MAD-S 1.6, 4 runs (100 atoms): 202 to 595 s each on 16 vCPUs (AMD EPYC, Intel Xeon).", "r²SCAN response to a field in the DFT code, 2 runs (100 atoms): 30 to 40 s each on one H100.", "r²SCAN+rVV10 force constants in the DFT code, along moves proposed by the learned potential PET-MAD-S 1.6, 2 runs (100 atoms): 139 to 206 s each on 16 vCPUs (AMD EPYC, Intel Xeon)."]}